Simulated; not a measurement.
{"formula": "Cs5TlF6", "space_group": "C2/m", "property": "band gap", "method": {"name": "HSE06, without phonons or spin–orbit coupling, but for the values that name the coupling", "program": "dft", "known_error": "In our tests on ten halides of Tl or Pb, HSE06 without spin–orbit coupling missed the measured gap by 0.3 eV on average, either way."}, "notes": ["HSE06's band edges were sought on its k-mesh, at points where the ground state's bands lie at or near their edges, and where its own levels pointed to a narrower gap. So a place that symmetry doesn't fix is usually taken from those bands, and is only rough.", "The change that spin–orbit coupling makes to the gap is from HSE06 made self-consistent with it.", "In our tests on five halides of Tl or Pb, HSE06's gap with the coupling was 0.4 to 1.0 eV narrower than the measured one.", "Coordinates of k are in the reciprocal axes of the conventional cell."], "values": {"band_gap_eV": 6.23, "gap_type": "indirect", "valence_top_at": "near k = (0.38, 1, −0.14)", "conduction_bottom_at": "near k = (0.01, 0.64, −0.01)", "least_direct_gap_eV": 6.3, "least_direct_gap_at": "zone-boundary point k = (0.5, 0.5, 0)", "band_gap_with_spin_orbit_eV": 5.8, "gap_type_with_spin_orbit": "direct, or nearly so", "least_direct_gap_with_spin_orbit_eV": 5.8}, "structure": {"cell": {"a": 7.276, "b": 12.599, "c": 7.264, "beta": 109.51}, "sites": [["Cs", "2a", 0, 0, 0], ["Cs", "4g", 0, 0.3336, 0], ["Cs", "4h", 0, 0.1668, 0.5], ["Tl", "2d", 0, 0.5, 0.5], ["F", "4i", 0.2625, 0, 0.7431], ["F", "8j", 0.2403, 0.3407, 0.743]], "relaxed_in": "r²SCAN", "starting_structure": "a calculated one from the Alexandria database"}, "ground_state": {"method": "r²SCAN", "program": "dft", "energy_above_hull_meV_per_atom": 19, "band_gap_eV": 5.37, "band_gap_with_spin_orbit_eV": 4.9, "magnetic_order": "none"}, "run_times": {"this_property": ["HSE06 single point with band energies, 2 runs (12 atoms): 12 s (18 k-points, bands at 3 k-points) and 28 s (3×3×3 k-mesh, bands at 11 k-points) on 16 vCPUs (Intel Xeon).", "HSE06+SOC single point with band energies (12 atoms, 18 k-points, bands at 3 k-points): 2.0 min on 16 vCPUs (Intel Xeon).", "Together these used 43 vCPU-minutes."]}}